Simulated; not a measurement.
{"defect": "a vacancy of O", "place": "1.3 Å into the amorphous ZrO₂ from interface 2, amorphous ZrO₂ over amorphous SiO₂", "stack": "amorphous ZrO₂ on amorphous SiO₂", "series": ["the O vacancy in a stack of amorphous ZrO₂ on amorphous SiO₂, by its depth at interface 2, amorphous ZrO₂ over amorphous SiO₂"], "model": "The clean cell has 225 atoms and is 11.0 × 11.0 Å in the plane. It repeats 12 Å of amorphous ZrO₂ and 12 Å of amorphous SiO₂, with no vacuum. The periodic stack has 12 Å of amorphous ZrO₂ and 12 Å of amorphous SiO₂, with two abrupt interfaces and no hydrogen. Both glasses were melted and quenched together, with walls to keep their cations from mixing, on the learned potential NEP89, and then annealed on the learned potential PET-MAD, while a restraint kept the layers from polarising along the normal. This one was chosen from 12 that r²SCAN relaxed, by their energies, gaps, built-in fields and odd coordinations. It was made with Hf, of which Zr then replaced all. r²SCAN aged it by keeping whichever of 483 local disturbances lowered it, and relaxed its atoms and its period at a fixed area. It is one model of many possible local structures.", "method": "Plane-wave PAW DFT in our DFT code, with waves that fade out about a cutoff of 510 eV and end at 561, the one k-point (¼, ¼, ¼) and 0.01 eV of Gaussian smearing. The meta-GGA r²SCAN and the screened hybrid HSE06 each relaxed all the atoms, at a fixed lattice. The learned potential PET-MAD, which knows no charge, relaxed 34 starts near this site and proposed 6 forms. Rough neutral single points, and then the relaxed states' orbitals, suggested which charges could be stable with the Fermi level between about -0.5 and 6.7 eV on HSE06's scale below. No charge past ±4 was tried, nor past ±2 in a cell that differs from the clean one only by an O atom or an added H. r²SCAN relaxed the likeliest forms, and some that were built by rule, with the charge +2, +1, 0 or −1. In each charge that it held, it also relaxed any new form among the lowest two that another learned potential found from those forms and 32 or more distortions. That search had two rounds, whose starts and forms are counted together, repeats included. The second had more and other distortions, and handed up to twice as many forms to r²SCAN. HSE06 relaxed the lowest of them and further starts, with the charge +2, +1 or 0. Each charge's lowest state was then solved again, in every functional, with a free spin and a search for lower electronic states. A charge counts only if it stays at the defect. Its periodic images are removed by this study's own solution of Komsa and Pasquarello's model, with a Gaussian charge and a fitted dipole between layers of calculated permittivity, lined up at the far atoms. As a check, HSE06 relaxed each state again in a cell of twice the area, without that search. A layer's band edges are calculated apart, in the same functional on a k-mesh, and lined up by the potential at its inner atoms. They are the bulk material's, and lack a thin layer's confinement, though a monolayer's are those of the lone sheet. A crystal's have r²SCAN's shift from spin–orbit coupling, which nothing else has, and a glass's lie in the tails of its bands. No energy has vibrations or temperature.", "known_errors": "Against 10 measured levels of dangling bonds at Si and SiC under SiO₂, HSE06 was 0.58 eV off on average (28% of the gap). That failed our check, as it did no better between like cases than predicting no change. On Si its +1/0 levels were on average 0.31 eV too low (28%), and its 0/−1 levels 0.13 eV too high (12%). On SiC those of a C adatom over a second-layer C, which may not be the measured centre, were 2.01 eV too high (62%). Against 46 measured levels of main-group defects in bulk crystals, placed in the middle of such stacks' channels, HSE06 gave a value for 43, and was 0.13 eV off on average (7% of the gap). That missed our marks, but beat predicting no change between like cases. Against 24 measured levels of transition metals placed likewise, HSE06 was 0.18 eV off on average (13% of the gap). That passed our check. Against 9 measured levels in insulators, which are less surely assigned, HSE06 gave a value for 7, and was 0.54 eV off on average (8% of the insulator's calculated gap), mostly too low. That missed our marks, but beat predicting no change between like cases. Against 36 measured valence offsets at insulators, HSE06 was 0.73 eV off on average (36% of their size), mostly too low. That missed our marks, but beat predicting no change between like cases. HSE06's isotropic hyperfine couplings were a median of 22% from 9 measured ones. That missed our marks, but beat predicting no change between like cases. A 4×4 k-mesh moved r²SCAN's formation energies of seven defects by up to 0.03 eV (about 1%) in a stack on Si that is 12 Å wide, and a Si vacancy's by 0.18 eV (about 5%) in one of 11 Å. The search for forms had one round unless the method says two, and it can miss a lower one, above all in a glass. After one round, a harder search put some charge over 0.1 eV lower in r²SCAN in 18 of 70 random defects, by 0.55 eV on average (19% of those formation energies) and up to 1.3. After two, a third round did so in 8 of 50 others, by 0.47 eV on average (23% of those formation energies) and up to 1.0. A state with fewer than two unpaired electrons had our DFT code's light search for lower electronic states, and its standard one lowered none of 180 such states. In 139 defects, VASP's r²SCAN levels on the same structures differed by 0.02 eV on average (0.8% of the first layer's HSE06 gap).", "notes": ["In HSE06's charge +2 every held start rebonded, so that the defect left the site at which it was made, or spread into the glass. A level to a charge that stayed includes that rearrangement, which needn't be undone when the carrier returns.", "In r²SCAN charge +2 lies 1.49 eV lower, by its relaxation alone, once the defect has moved to a site nearby, which isn't counted here.", "In charge +2 the atoms ended in different forms in HSE06 and r²SCAN, so part of their difference is one of structure.", "No vacancy was annealed. An ionic glass can close up around an ionised one, so charge +2 may reach lower forms, which would raise its levels. In two bulk cells of amorphous IGZO, anneals gained 0.5 to 0.9 eV, though much of that may have been the glass's own ageing.", "A level within about 1 eV of an edge of amorphous ZrO₂ may be that of a carrier which the glass traps by itself, beside the defect.", "At a level outside the gap of amorphous ZrO₂, one of the two charges would in time give its carrier to those bands. It stays at the defect here, since this thin cell's gap is wider or its own atoms hold it.", "In the cell of twice the area, the stack rearranged far from the defect in charge +2, so that gives no check."], "conventions": "Edges, levels and orbitals count from each functional's own valence edge of amorphous ZrO₂, where that layer comes nearest to the defect. A formation energy has the Fermi level there, and exchanges atoms with O₂ molecules. Atoms keep their numbers in the clean stack. The near atoms' places count from the defect's centre, with z across the layers. Each is at its periodic image nearest that, so a bond may cross the cell's edge. An IAO charge is an atom's charge in our DFT code's intrinsic atomic orbitals. A distortion includes any shift of whole layers against each other, which so small a cell can exaggerate.", "the_site_in_the_clean_stack_in_HSE06": {"atoms": [{"atom": "O115", "bonds_angstrom": ["Zr 2.030", "Zr 2.048", "Zr 2.109"], "bond_angles_degrees": [99.8, 129.3, 130.5], "iao_charge": -0.77}], "distances_between_its_neighbours_angstrom": [3.18, 3.69, 3.76]}, "band_edges_eV": {"HSE06": {"amorphous ZrO₂": {"valence": 0.0, "conduction": 5.06}, "amorphous SiO₂": {"valence": -0.48, "conduction": 6.99}}, "HISS": {"amorphous ZrO₂": {"valence": 0.0, "conduction": 5.85}, "amorphous SiO₂": {"valence": -0.61, "conduction": 7.94}}, "TASK": {"amorphous ZrO₂": {"valence": 0.0, "conduction": 4.67}, "amorphous SiO₂": {"valence": -0.48, "conduction": 8.02}}, "r²SCAN": {"amorphous ZrO₂": {"valence": 0.0, "conduction": 3.99}, "amorphous SiO₂": {"valence": -0.39, "conduction": 5.98}}}, "lowest held charges as the Fermi level rises through the gap of amorphous ZrO₂": {"HSE06": ["+2", "0"], "HISS": ["+2", "0"], "TASK": ["+2", "0"], "r²SCAN": ["+2", "+1", "0"]}, "charge_transition_levels": [{"charges": "+2/+1", "eV": {"HSE06": 5.4, "HISS": 6.07, "TASK": 4.88, "r²SCAN": 2.92}, "against amorphous ZrO₂": {"over the conduction edge": ["HSE06", "HISS", "TASK"], "in the gap": ["r²SCAN"]}, "in_HSE06": {"both_charges_can_be_the_lowest": false, "note": "The two charges differ in their bonds, so the distortion and any relaxation energy include that rebonding, which may have a barrier.", "from the edges of amorphous ZrO₂, eV": {"over_valence": 5.4, "under_conduction": -0.33}, "from the edges of amorphous SiO₂, eV": {"over_valence": 5.88, "under_conduction": 1.6}, "at the fixed atoms of charge +1": {"vertical_level_eV": 2.25}}}, {"charges": "+2/0", "eV": {"HSE06": 4.6, "HISS": 5.26, "TASK": 4.06, "r²SCAN": 2.99}, "against amorphous ZrO₂": {"in the gap": ["HSE06", "HISS", "TASK", "r²SCAN"]}, "in_HSE06": {"both_charges_can_be_the_lowest": true, "note": "The two charges differ in their bonds, so the distortion and any relaxation energy include that rebonding, which may have a barrier.", "from the edges of amorphous ZrO₂, eV": {"over_valence": 4.6, "under_conduction": 0.46}, "from the edges of amorphous SiO₂, eV": {"over_valence": 5.08, "under_conduction": 2.39}}}, {"charges": "+1/0", "eV": {"HSE06": 3.8, "HISS": 4.45, "TASK": 3.23, "r²SCAN": 3.06}, "against amorphous ZrO₂": {"in the gap": ["HSE06", "HISS", "TASK", "r²SCAN"]}, "in_HSE06": {"both_charges_can_be_the_lowest": false, "note": "The two charges differ in their bonds, so the distortion and any relaxation energy include that rebonding, which may have a barrier.", "from the edges of amorphous ZrO₂, eV": {"over_valence": 3.8, "under_conduction": 1.26}, "from the edges of amorphous SiO₂, eV": {"over_valence": 4.29, "under_conduction": 3.19}, "at the fixed atoms of charge +1": {"vertical_level_eV": 4.9, "relaxation_energy_eV": 1.1}, "at the fixed atoms of charge 0": {"vertical_level_eV": 2.66, "relaxation_energy_eV": 1.14}, "eV in a cell of twice the area": 3.79}}], "U = E(q+1) + E(q−1) − 2E(q), in eV, by q": {"+1": {"r²SCAN": 0.14}}, "charge_states": [{"charge": "+2", "formation_energy_eV": {"HSE06": -3.8, "HISS": -4.69, "r²SCAN": -0.32}, "in_HSE06": {"net_spin_moment_mu_B": 0, "atoms": [{"atom": "Zr28", "bonds_angstrom": {"O75": 2.004, "O183": 2.006, "O216": 2.091, "O92": 2.117, "O89": 2.12, "O212": 2.188}, "iao_charge": 1.65, "iao_charge_in_the_clean_stack": 1.64}, {"atom": "Zr21", "bonds_angstrom": {"O89": 2.062, "O170": 2.074, "O85": 2.086, "O102": 2.168, "O187": 2.173, "O208": 2.266, "O62": 2.347}, "iao_charge": 1.68, "iao_charge_in_the_clean_stack": 1.68}, {"atom": "Zr31", "bonds_angstrom": {"O105": 2.061, "O187": 2.069, "O89": 2.09, "O223": 2.145, "O203": 2.158, "O103": 2.17, "O85": 2.559}, "iao_charge": 1.62, "iao_charge_in_the_clean_stack": 1.62}, {"atom": "Zr2", "bonds_angstrom": {"O103": 2.018, "O97": 2.031, "O120": 2.053, "O108": 2.075, "O211": 2.177, "O105": 2.248}, "iao_charge": 1.59, "iao_charge_in_the_clean_stack": 1.58}, {"atom": "O89", "bonds_angstrom": {"Zr21": 2.062, "Zr31": 2.09, "Zr28": 2.12}, "bond_angles_degrees": [99.1, 123.6, 136.9], "iao_charge": -0.79, "iao_charge_in_the_clean_stack": -0.8}, {"atom": "Zr5", "bonds_angstrom": {"O218": 2.068, "O212": 2.124, "O63": 2.129, "O54": 2.136, "O214": 2.151, "O213": 2.291, "O170": 2.304}, "iao_charge": 1.65, "iao_charge_in_the_clean_stack": 1.66}, {"atom": "O183", "bonds_angstrom": {"Zr26": 1.911, "Zr28": 2.006}, "bond_angles_degrees": [146.9], "iao_charge": -0.75, "iao_charge_in_the_clean_stack": -0.77}, {"atom": "Zr26", "bonds_angstrom": {"O183": 1.911, "O202": 2.076, "O211": 2.144, "O221": 2.144, "O99": 2.242, "O178": 2.297, "O54": 2.726}, "iao_charge": 1.56, "iao_charge_in_the_clean_stack": 1.57}], "distances_across_the_defect_angstrom": {"Zr21–Zr31": 3.16, "Zr28–Zr21": 3.69, "Zr28–Zr31": 3.92}, "new_bonds_angstrom": {"Zr13–O70": 2.22, "Zr21–O89": 2.06, "Zr26–O54": 2.73, "Zr27–O105": 2.71}, "broken_bonds_angstrom": {"Zr2–O89": 4.17, "Zr5–O183": 3.98, "Zr26–O89": 4.38, "Zr27–O70": 3.17, "Zr32–O54": 3.02}, "largest_move_of_a_host_atom_angstrom": {"within 5 Å": 2.53, "beyond": 0.81}, "included_correction_for_periodic_images_eV": 0.07, "near_atoms_angstrom": {"O89": [0.06, 0.06, 0.05], "Zr28": [-1.79, -0.97, 0.03], "Zr21": [1.72, -0.55, -1.02], "Zr31": [0.79, 1.88, 0.78], "O187": [2.44, 0.64, 0.65], "O183": [-2.24, 0.45, 1.36], "O85": [1.64, 1.45, -1.6], "O216": [-0.64, -2.57, -0.69], "O75": [-2.09, -0.27, -1.82], "O102": [1.94, -1.97, 0.6], "O103": [0.81, 0.73, 2.62], "O62": [0.17, -1.05, -2.71], "O223": [-0.19, 2.96, -0.8], "Zr15": [2.03, -0.85, 2.27], "O92": [-1.51, -2.3, 1.66], "Si132": [-1.12, 0.01, -3.06], "Si146": [0.54, 2.44, -2.23], "Si150": [0.07, -2.63, -2.12], "O105": [-0.55, 2.87, 1.98], "O208": [1.66, -2.67, -1.8], "O170": [3.73, -0.95, -1.37], "O178": [-3.17, 2.61, -0.19], "O203": [2.44, 3.12, 1.41], "O212": [-3.66, -2.1, 0.14], "Zr2": [-0.5, 1.64, 3.86], "Zr26": [-3.5, 1.78, 1.92], "O63": [4.18, -0.45, 1.75], "O108": [-1.37, -0.15, 4.45], "O54": [-4.87, 0.67, -0.16], "O211": [-2.63, 2.04, 3.86], "O99": [-2.93, 3.94, 1.94], "O202": [-4.53, 0.34, 3.0], "Zr5": [5.37, -1.29, 0.2], "O214": [4.55, -3.26, -0.11], "O120": [0.75, 1.34, 5.46], "O97": [-0.37, 3.56, 4.52], "O213": [-5.15, -2.03, -1.91], "O218": [-5.23, -2.26, 1.99], "O221": [-5.34, 2.85, 1.67]}}}, {"charge": "+1", "formation_energy_eV": {"HSE06": 1.6, "HISS": 1.39, "r²SCAN": 2.6}, "in_HSE06": {"net_spin_moment_mu_B": 1, "atoms": [{"atom": "Zr28", "bonds_angstrom": {"O75": 2.006, "O183": 2.051, "O216": 2.104, "O89": 2.107, "O92": 2.127, "O212": 2.278}, "iao_charge": 1.56, "iao_charge_in_the_clean_stack": 1.64}, {"atom": "Zr21", "bonds_angstrom": {"O170": 2.034, "O187": 2.124, "O102": 2.132, "O85": 2.139, "O208": 2.283, "O216": 2.395, "O62": 2.429}, "iao_charge": 1.49, "iao_charge_in_the_clean_stack": 1.68}, {"atom": "Zr31", "bonds_angstrom": {"O105": 2.039, "O187": 2.133, "O103": 2.174, "O89": 2.232, "O223": 2.263, "O85": 2.275, "O203": 2.341}, "iao_charge": 1.48, "iao_charge_in_the_clean_stack": 1.62}, {"atom": "Zr2", "bonds_angstrom": {"O103": 2.026, "O97": 2.047, "O120": 2.048, "O108": 2.121, "O211": 2.151, "O105": 2.163}, "iao_charge": 1.57, "iao_charge_in_the_clean_stack": 1.58}, {"atom": "O89", "bonds_angstrom": {"Zr28": 2.107, "Zr26": 2.129, "Zr31": 2.232}, "bond_angles_degrees": [102.8, 115.5, 137.9], "iao_charge": -0.82, "iao_charge_in_the_clean_stack": -0.8}], "distances_across_the_defect_angstrom": {"Zr21–Zr31": 3.18, "Zr28–Zr21": 3.64, "Zr28–Zr31": 3.67}, "new_bonds_angstrom": {"Zr13–O70": 2.56, "Zr21–O216": 2.39}, "broken_bonds_angstrom": {"Zr2–O89": 3.0}, "largest_move_of_a_host_atom_angstrom": {"within 5 Å": 0.74, "beyond": 0.38}, "hirshfeld_spins": {"Zr21": 0.3, "Zr31": 0.27, "Zr28": 0.13}, "hyperfine_couplings_MHz": [{"atom": "Zr21", "isotope": "Zr-91", "isotropic": -24.9, "principal_values": [-52.2, -16.6, -5.8]}, {"atom": "Zr31", "isotope": "Zr-91", "isotropic": -20.4, "principal_values": [-40.2, -15.5, -5.4]}, {"atom": "O89", "isotope": "O-17", "isotropic": -7.2, "principal_values": [-15.6, -3.2, -2.6]}, {"atom": "O187", "isotope": "O-17", "isotropic": -1.6, "principal_values": [-12.6, 3.1, 4.7]}], "localised_orbitals": [{"eV": 2.73, "spin": "up", "filling": 1.0, "share_on_the_near_atoms": 0.88, "largest_shares": {"Zr21": 0.24, "Zr31": 0.22, "Zr28": 0.08, "O89": 0.07}}, {"eV": 4.59, "spin": "down", "filling": 0.0, "share_on_the_near_atoms": 0.81, "largest_shares": {"Zr21": 0.21, "Zr31": 0.2, "Zr28": 0.11, "O89": 0.06}}], "included_correction_for_periodic_images_eV": 0.01, "near_atoms_angstrom": {"Zr21": [1.58, -0.66, -0.9], "Zr31": [0.58, 1.8, 0.84], "Zr28": [-1.91, -0.81, 0.13], "O89": [-1.45, 0.94, 1.21], "O216": [-0.4, -1.99, -0.74], "O85": [1.2, 1.4, -1.31], "O187": [2.31, 0.56, 0.68], "O75": [-1.94, -0.08, -1.74], "O102": [1.81, -2.03, 0.71], "O103": [0.83, 0.67, 2.68], "O62": [0.22, -0.96, -2.9], "O92": [-1.43, -2.25, 1.62], "O223": [-0.48, 3.06, -0.71], "Si132": [-1.09, 0.11, -3.08], "Zr15": [2.14, -0.82, 2.34], "Si146": [0.3, 2.53, -2.09], "Si150": [0.08, -2.49, -2.19], "O208": [1.63, -2.74, -1.84], "O105": [-0.22, 3.05, 2.24], "O183": [-3.73, -0.04, 0.67], "O170": [3.54, -0.98, -1.35], "Zr26": [-3.36, 1.63, 1.83], "O203": [2.48, 3.08, 1.31], "O212": [-3.51, -2.42, 0.04], "Zr2": [-0.4, 1.7, 3.92], "O108": [-1.27, -0.15, 4.45], "O211": [-2.53, 2.02, 3.87], "O120": [0.88, 1.32, 5.47], "O97": [-0.31, 3.61, 4.66]}}, "change of HSE06's formation energy in a cell of twice the area, eV": 0.0}, {"charge": "0", "formation_energy_eV": {"HSE06": 5.4, "HISS": 5.83, "r²SCAN": 5.66}, "in_HSE06": {"net_spin_moment_mu_B": 0, "atoms": [{"atom": "Zr28", "bonds_angstrom": {"O75": 2.019, "O183": 2.071, "O216": 2.086, "O92": 2.103, "O89": 2.124, "O212": 2.777}, "iao_charge": 1.41, "iao_charge_in_the_clean_stack": 1.64}, {"atom": "Zr21", "bonds_angstrom": {"O170": 2.11, "O187": 2.133, "O85": 2.138, "O102": 2.182, "O208": 2.325, "O216": 2.35, "O62": 2.424}, "iao_charge": 1.39, "iao_charge_in_the_clean_stack": 1.68}, {"atom": "Zr31", "bonds_angstrom": {"O105": 2.095, "O187": 2.132, "O103": 2.197, "O89": 2.204, "O223": 2.234, "O85": 2.321, "O203": 2.427}, "iao_charge": 1.36, "iao_charge_in_the_clean_stack": 1.62}], "distances_across_the_defect_angstrom": {"Zr21–Zr31": 3.11, "Zr28–Zr21": 3.36, "Zr28–Zr31": 3.37}, "new_bonds_angstrom": {"Zr21–O216": 2.35}, "largest_move_of_a_host_atom_angstrom": {"within 5 Å": 0.71, "beyond": 0.14}, "localised_orbitals": [{"eV": 3.05, "spin": "both", "filling": 1.0, "share_on_the_near_atoms": 0.88, "largest_shares": {"Zr21": 0.22, "Zr31": 0.21, "Zr28": 0.18, "O89": 0.05}}], "included_correction_for_periodic_images_eV": 0.0, "near_atoms_angstrom": {"Zr28": [-1.66, -0.67, 0.21], "Zr21": [1.51, -0.66, -0.91], "Zr31": [0.59, 1.76, 0.8], "O216": [-0.4, -2.02, -0.76], "O89": [-1.41, 1.07, 1.41], "O85": [1.28, 1.42, -1.38], "O187": [2.33, 0.55, 0.64], "O75": [-1.93, -0.06, -1.7], "O102": [1.77, -2.11, 0.69], "O103": [0.92, 0.73, 2.71], "O92": [-1.37, -2.19, 1.63], "O62": [0.19, -0.97, -2.92], "O223": [-0.48, 3.0, -0.72], "Zr15": [2.08, -0.84, 2.27], "Si132": [-1.11, 0.11, -3.06], "Si146": [0.31, 2.51, -2.11], "Si150": [0.06, -2.5, -2.23], "O183": [-3.59, -0.16, 0.76], "O208": [1.62, -2.76, -1.89], "O105": [-0.14, 3.12, 2.23], "O170": [3.54, -1.1, -1.27], "O203": [2.57, 3.07, 1.31], "O212": [-3.63, -2.62, 0.14]}}, "change of HSE06's formation energy in a cell of twice the area, eV": -0.01}], "to_add_to_HSE06's_formation_energies_eV": {"with O from amorphous ZrO₂ that is in equilibrium with the element Zr": -5.16}, "charges_tried_and_not_held": {"r²SCAN": {"−1": "an electron lay in the stack's own empty states, wholly or in part"}}, "agreement_of_the_functionals": {"formation_energies_of_one_sign": "3 of 3"}, "run_times": ["r²SCAN relaxation in our DFT code, 11 runs (224 to 225 atoms): 62 to 644 s each on 16 vCPUs (AMD EPYC, AMD EPYC 9755, Intel Xeon, Intel Xeon 6975P-C).", "search of the defect's forms with the learned potential PET-MAD, 2 runs (224 atoms): 213 to 343 s each on 16 vCPUs (AMD EPYC).", "r²SCAN single point with a search for lower states in our DFT code, 4 runs (224 to 225 atoms): 164 to 419 s each on 16 vCPUs (AMD EPYC, Intel Xeon).", "r²SCAN rough single points on the proposed forms in our DFT code (224 atoms): 137 s on 16 vCPUs (Intel Xeon).", "relaxations with a learned potential, and not DFT, 6 runs (224 atoms): 7 to 14 s each on one shared H100.", "HSE06 relaxation in our DFT code, 5 runs (224 to 225 atoms): 460 to 2,411 s each on 16 vCPUs (AMD EPYC, Intel Xeon, Intel Xeon 6975P-C).", "HSE06 single point with a search for lower states in our DFT code, 7 runs (224 to 225 atoms): 626 to 1,091 s each on 32 vCPUs (AMD EPYC, Intel Xeon).", "HISS single point with a search for lower states in our DFT code, 4 runs (224 to 225 atoms): 663 to 1,497 s each on 32 vCPUs (AMD EPYC, Intel Xeon).", "TASK single point with a search for lower states in our DFT code, 4 runs (224 to 225 atoms): 143 to 363 s each on 16 vCPUs (AMD EPYC, Intel Xeon).", "HSE06 relaxation in our DFT code (450 atoms): 30 s on one H200.", "HSE06 relaxation in our DFT code, 3 runs (449 atoms): 51 to 98 s each on one H100."]}